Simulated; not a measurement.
{"formula": "AsSF", "space_group": "P2_1/m", "property": "point defect", "of": {"defect": "S on F's site"}, "method": {"name": "DD-RSH-CAM supercell at one k-point, with the atoms held where r²SCAN+rVV10 left them after a search in PBEsol, and corrected for its size", "program": "VASP 6.6.1, with our DFT code for the band gap and the permittivities, and pydefect 0.10.1 for the correction"}, "notes": ["Charges from +1 to −1 were calculated, in a supercell of 48 atoms whose images lie 10.4 Å apart. There, at one mean-value k-point, away from Γ, VASP relaxed ten defect structures with PBEsol, and then, with r²SCAN+rVV10, the best at each charge that the defect held. A relaxation stops, often at its first step in the second functional, once it is predicted to gain under 4 meV more in the first or 8 meV in the second, and that gain is counted. One that runs out of steps may have up to 50 meV left. The size correction (after Kumagai and Oba) uses a static permittivity of 3.9 to 9.7 by axis.", "VASP then ran DD-RSH-CAM on four of the defect's structures and on the perfect cell, with the atoms held. Those are the states that were stable in r²SCAN or might become so, and the hybrid hasn't tested any other charge. The valence-band top is the perfect cell's highest level, moved by r²SCAN's step from its k-point to the true top, and the gap of 4.2 eV is DD-RSH-CAM's by our DFT code. DD-RSH-CAM's share of exact exchange falls from 100% at short range to 22% at long range, which is the inverse of the crystal's electronic permittivity, and is half way between at 0.4 Å.", "Only the nearest neighbours are listed, so longer bonds may be left out.", "In our tests on seven alkali halides, DD-RSH-CAM's gap was within 0.45 eV of the measured one in five, and 0.8 and 1.3 eV too wide in the two fluorides. So this gap may be too wide, and levels may lie nearer one edge or both than is given.", "The remaining notes are on the crystal's structure and ground state.", "The gap in r²SCAN+rVV10 is typically 20 to 30% too narrow, by our tests."], "caution": "Some of these results are doubtful; see the notes after them.", "structure": {"cell": {"a": 4.668, "b": 3.266, "c": 8.117, "beta": 92.7}, "sites": [["As", "2e", 0.2366, 0.25, 0.1702], ["S", "2e", 0.764, 0.25, 0.6393], ["F", "2e", 0.6166, 0.25, 0.1407]], "relaxed_in": "r²SCAN+rVV10", "starting_structure": "a calculated one from the Alexandria database"}, "values": {"host_band_gap_eV": 4.24, "stable_charges": [1, 0, -1], "transition_levels": [{"charges": "+1/0", "above_valence_band_eV": 1.37, "below_conduction_band_eV": 2.87}, {"charges": "0/-1", "above_valence_band_eV": 1.61, "below_conduction_band_eV": 2.63}]}, "ground_state": {"method": "r²SCAN+rVV10", "program": "our DFT code", "energy_above_hull_meV_per_atom": 54, "magnetic_order": "none"}, "notes_on_the_results": {"notes": ["As the Fermi level rises through the gap, the defect's charge goes from +1 to 0, then −1. (+1/0) lies 1.37 eV above the valence-band top and 2.87 eV below the conduction-band bottom. (0/−1) lies 1.61 eV above the valence-band top and 2.63 eV below the conduction-band bottom.", "Counting from the valence-band top, the study from r²SCAN+rVV10's energies, in HSE06's gap of 3.4 eV, has (+1/0) unsettled at 0.51 eV; (0/−1) at 1.37 eV. That puts (0/−1) 2.07 eV below HSE06's conduction-band bottom. That study's energy at a charge of 0 isn't plain r²SCAN's, whose self-interaction tends to spread a carrier. The trapped hole's energy is taken from its orbital, as calculated in the same structure without that carrier.", "At a charge of −1, it has 1 As at 2.21 Å, where F had 1 As at 1.80 Å, and lies 0.5 Å off the site. At a charge of 0, with one unpaired electron and 69% of the atoms' spin on two S, it has 2 As at 2.27 to 2.54 Å, where F had 1 As at 1.80 Å, and lies 0.4 Å off the site. At a charge of +1, it has 1 S at 2.08 Å and 1 As at 2.30 Å, where F had 1 As at 1.80 Å, and lies 1.2 Å off the site, and one As atom has moved 1.6 Å away from the defect's site.", "At a charge of +1, DD-RSH-CAM leaves a force of 1.1 eV/Å, net of any in the perfect cell, on an atom, so that state might gain up to some tenths of an eV by relaxing. With self-interaction taken out, the study in r²SCAN traps a hole 1.37 eV from the valence-band top, at a charge of 0. Methods can differ by half an eV or more on such a carrier, even on one structure.", "The remaining notes are on the crystal's structure and ground state.", "The crystal's relaxation began in space group P-1 with 6 atoms in the primitive cell, and ended within 0.03 Å of the higher symmetry of space group P2_1/m.", "Started from a learned potential's guess instead, DFT relaxes the crystal into another form, with space group C2/m and 20.57 Å³ per atom, which is 5 meV per atom lower."], "on_the_method": {"known_error": "This sort of defect wasn't checked systematically, but donors' levels deeper than 0.1 eV were 0.4 eV from measured ones on average, and anion vacancies' 0.2 eV."}}, "run_times": {"this_property": ["Our DFT code, r²SCAN DFPT permittivity and Born charges with their ground state (6 atoms, 120 k-points, further k-points of its own for the field's response): 18 s on 16 vCPUs (AMD EPYC).", "Our DFT code, RPA@r²SCAN dielectric matrix at one q-point with its ground state (6 atoms, 4 k-points, 1,110 empty bands, 150 eV screening cutoff): 9 s on 16 vCPUs (Intel Xeon).", "Our DFT code, DD-RSH-CAM single point (6 atoms, 80 k-points): 62 s on 16 vCPUs (AMD EPYC).", "Our DFT code, DD-RSH-CAM's screened stand-in single point with band energies (6 atoms, 80 k-points, bands at 6 k-points): 1.7 min on 16 vCPUs (Intel Xeon).", "Our DFT code, r²SCAN single point, 2 runs (6 atoms): 9 s (80 k-points) and 17 s (324 k-points) on 4 vCPUs (AMD EPYC).", "Our DFT code, r²SCAN single point with band energies, 3 runs (6 atoms, 80 k-points): from 10 s (bands at 75 k-points) to 12 s (bands at 60 k-points) on 4 vCPUs (AMD EPYC), summing to 33 s.", "Our DFT code, HSE06 single point with band energies (6 atoms, 80 k-points, bands at 6 k-points): 47 s on 16 vCPUs (AMD EPYC).", "Our DFT code, r²SCAN single point with band energies (6 atoms, 144 k-points, bands at 4 k-points): 13 s on 4 vCPUs (Intel Xeon).", "Our DFT code, r²SCAN DFPT Γ-point phonons, permittivity and Born charges with their ground state (6 atoms, 120 k-points, further k-points of its own for the field's response): 19 s on 16 vCPUs (AMD EPYC).", "pydefect, finite-size charge corrections, 14 runs: 1 to 3 s each on 4 vCPUs (AMD EPYC), summing to 25 s.", "Its runs, timed or not, include those on the perfect crystal, and the semilocal search for the defect's structures."]}}